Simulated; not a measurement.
{"formula": "Cs4SrI6", "space_group": "R-3c", "property": "lattice thermal conductivity", "of": {"temperature_K": 600}, "method": {"name": "the phonons' Boltzmann equation with three-phonon, four-phonon and isotope scattering, and wave-like tunnelling between branches, on forces from r²SCAN+rVV10", "program": "The DFT code, phono3py 4.13 and FourPhonon 1.3, with our own scripts for the force constants", "known_error": "In our tests near 300 K, some in PBEsol, crystals that were too anharmonic for this method or had imaginary modes came out at 0.3 to 4 times the measured value."}, "notes": ["The crystal is taken as perfectly ordered, and any mixing of its elements on one kind of site, as in a solid solution, would usually lower the conductivity, and greatly if their masses differ widely.", "An element's sites are numbered in the order in which the structure lists them.", "Wavevectors q are in the reciprocal axes of the conventional cell.", "The values leave out spin–orbit coupling.", "The remaining notes are on the crystal's structure and ground state.", "The gap of a halide in r²SCAN+rVV10 is typically 25 to 35% too narrow, by our tests.", "With spin–orbit coupling a gap in r²SCAN+rVV10 is usually too narrow, so it needn't be nearer the real one than the gap without."], "caution": "Some of these results are doubtful; see the notes after them.", "structure": {"cell": {"a": 14.546, "c": 18.325}, "sites": [["Cs", "6a", 0, 0, 0.25], ["Cs", "18e", 0.3791, 0, 0.25], ["Sr", "6b", 0, 0, 0], ["I", "36f", 0.0316, 0.1969, 0.3965]], "relaxed_in": "r²SCAN+rVV10", "starting_structure": "a calculated one from the Alexandria database"}, "values": {"conductivity_W_per_m_K": null}, "ground_state": {"method": "r²SCAN+rVV10", "program": "dft", "energy_above_hull_meV_per_atom": 4, "magnetic_order": "none"}, "notes_on_the_results": {"notes": ["The conductivity isn't settled, since in displacements as large as thermal motion's at 600 K the cubic forces are 42.7% of the harmonic ones, and we trust force constants of the lattice at rest only up to 30%. The fitted force constants give no imaginary phonon.", "Its phonons' widths are on average 15.2% of their frequencies, counting none as over 100%, where we trust this perturbation theory only up to 8%. Without four-phonon scattering, whose calculated rates are unsure once they are so high, the mean width would be 8.4%. The solution itself came to 0.16 W/(m K), as a mean over directions. That and the figures below may be far off, and count as no values. In our tests, crystals that were too anharmonic mostly came out at 0.4 to 0.9 times their measured conductivities, but CuI at 4 times. The force constants were fitted to the forces in 64 randomly displaced supercells, with Born charges found by perturbation theory with r²SCAN.", "By direction, the solution came to 0.15 W/(m K) in the plane of a and b, and 0.20 along c.", "The heat capacity is 0.81 MJ/(m³ K). In displacements as large as classical thermal motion's, the cubic forces are 43% of the harmonic ones. The strongest bonds set that figure, which says little of a loosely held atom. Over all the modes, most of which carry little heat, the phonons' widths are on average 15.2% of their frequencies, and would be 8.4% without four-phonon scattering. Four-phonon collisions make 20% of the scattering of those that carry the heat.", "Half of the heat is carried by phonons below 17 cm⁻¹, and nine tenths below 52, in a spectrum that reaches 139 and whose widest gap runs from 94 to 125. Half is carried by free paths of over 3.1 nm, in modes that hold 0.95% of the heat capacity. Half is carried by phonons that are faster than 1.1 km/s, and half by those that live longer than 2.5 ps. These medians follow whichever modes still carry the heat, so more scattering can raise them.", "By frequency, in steps of 10 cm⁻¹ from zero, the shares of the heat are 22, 36, 19, 7, 5, 3 and 3%, with 4% above 70. By branch, counted from the lowest at each wavevector, the first 6 carry 19, 21, 19, 6, 9 and 2%, and the other 60 together 24%.", "These are the 8 modes with the largest shares of the heat on this mesh of 375 wavevectors, each with its number of equivalent wavevectors, its frequency, speed and lifetime, and their joint share: branch 3 at q = (1/5, 0, 0), ×6, 11 cm⁻¹, 2.0 km/s, 6.1 ps, 5.0%; branch 2 at q = (1/5, 0, 0), ×6, 7 cm⁻¹, 1.4 km/s, 10 ps, 3.8%; branch 3 at q = (0, 0, 1/5), ×2, 8 cm⁻¹, 2.3 km/s, 14 ps, 3.1%; branch 3 at q = (1/5, 0, 1/5), ×6, 14 cm⁻¹, 2.1 km/s, 4.4 ps, 3.1%; branch 1 at q = (1/5, 0, 0), ×6, 6 cm⁻¹, 1.1 km/s, 12 ps, 3.1%; branch 3 at q = (0, 1/5, 1/5), ×6, 14 cm⁻¹, 2.1 km/s, 3.7 ps, 2.5%; branch 1 at q = (0, 1/5, 1/5), ×6, 8 cm⁻¹, 1.2 km/s, 8.7 ps, 2.1%; branch 2 at q = (0, 1/5, 1/5), ×6, 8 cm⁻¹, 1.1 km/s, 9.4 ps, 2.0%. The modes nearest Γ also stand for the longer waves that the mesh misses, so their shares, and those of the lowest frequencies, depend on the mesh. The four-phonon rates are sampled at random, so the lifetime and share of a mode that is scattered mostly that way can be far off.", "It would be 12% higher without four-phonon scattering, the same with one isotope of each element, and the same by relaxation times. Tunnelling between modes gives 64% of it, or 0.10 W/(m K), which is left out of the shares of the heat above. Our own correction for the longest sound waves, which phono3py's mesh samples poorly, gives 5% of the conductivity. In grains of 100 nm, whose walls scatter every phonon, it is 0.16 W/(m K), or 100% as much. That includes 0.10 W/(m K) of tunnelling, which was calculated again with the walls' scattering added to the modes' widths. Of the heat in those grains, tunnelling aside, half is carried below 18 cm⁻¹ and nine tenths below 54, and the lowest three branches carry 57%. With tunnelling, the conductivity within such a grain is 0.14 W/(m K) along a, 0.14 along b and 0.20 along c. Tunnelling isn't calculated again for the mean values without four-phonon scattering and with one isotope of each element, but is held at 0.10 W/(m K).", "By the fitted force constants, the lowest optical mode at Γ is 16 cm⁻¹, with 54% of its kinetic energy on Cs (39% on Cs1 and 15% on Cs2) and 46% on I; and the lowest mode of the waves that double the cell, at q = (1/2, 0, 1/2), is 17 cm⁻¹, with 49% of its kinetic energy on I and 46% on Cs (26% on Cs2 and 20% on Cs1). Under 40 cm⁻¹ the fit can be off by tens of cm⁻¹, and can hide a weak instability. A mode can be low because its atoms are heavy, so these shares needn't show which atom is held most loosely.", "At 600 K its phonons are strongly damped. Heat then also shifts their frequencies, which is left out, and can change the value by a third or more.", "A separate calculation of its harmonic spectrum, by frozen waves, found no imaginary mode at its own wavevectors.", "The remaining notes are on the crystal's structure and ground state.", "The ground state's band edges weren't searched for again with spin–orbit coupling, so its gap with that may be too wide."]}, "run_times": {"this_property": ["Drawing of randomly displaced supercells: 2 s on 4 vCPUs (AMD EPYC).", "r²SCAN+rVV10 single point, 68 runs: from 9 s (88 atoms, 1 k-point) to 3.7 min (110 atoms, 4 k-points) on 16 vCPUs, summing to 44 min.", "r²SCAN DFPT permittivity and Born charges with their ground state (22 atoms, 3×3×3 k-mesh, further k-points of its own for the field's response): 59 s on 16 vCPUs (Intel Xeon).", "phono3py and FourPhonon, phonon Boltzmann transport with three-phonon scattering and randomly sampled four-phonon processes, after a fit of force constants to given forces (22 atoms, 375 three-phonon q-points): 4.8 min on 16 vCPUs (AMD EPYC).", "Together these used 13 vCPU-hours."]}}